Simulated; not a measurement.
{"formula": "Lu3BiO3", "space_group": "C2/m", "property": "refractive index and optical absorption", "method": {"name": "r²SCAN with spin–orbit coupling, by independent particles, with the shift that would give HSE06's gap without the coupling, and without excitons, local fields or phonons", "program": "dft", "known_error": "In our tests it missed 15 measured gaps of compounds of Tl, Pb or Bi by 0.4 eV on average, mostly too low, and eight refractive indices were 4% too high."}, "notes": ["Each transition is smeared by 0.1 eV, which limits how well an onset is placed.", "r²SCAN puts lutetium's filled 4f level too high, so it may form the valence top here or mix into it, where a real crystal's doesn't."], "caution": "Some of these results are doubtful; see the notes after them.", "values": {"refractive_index_at_long_wavelengths": 3.13, "electronic_permittivity": 9.77, "refractive_index_at_589_nm": 3.05, "refractive_index_at_589_nm_by_polarisation": {"along b": 2.82, "at 12° from a": 3.07, "at 40° from c": 3.4}, "birefringence_at_long_wavelengths": 0.873, "birefringence_at_589_nm": 0.582, "abbe_number": null, "onset_of_direct_absorption_at_1_per_μm_eV": 0.97, "onset_above_band_gap_eV": 0.5, "onset_of_direct_absorption_at_10_per_μm_eV": 1.5, "direct_absorption_at_589_nm_per_μm": 12, "efficiency_of_an_ideal_solar_cell_0.5_μm_thick_by_direct_absorption_percent": 10.1}, "structure": {"cell": {"a": 12.823, "b": 3.799, "c": 11.508, "beta": 118.26}, "sites": [["Lu", "4i", 0.1221, 0, 0.4412], ["Lu", "4i", 0.129, 0, 0.9038], ["Lu", "4i", 0.3454, 0, 0.7956], ["Bi", "4i", 0.3824, 0, 0.3198], ["O", "4i", 0.0618, 0, 0.1873], ["O", "4i", 0.3109, 0, 0.5927], ["O", "4i", 0.3372, 0, 0.9855]], "relaxed_in": "r²SCAN", "starting_structure": "a guess, made by putting other elements into another crystal's structure, and relaxing or resizing it with learned potentials"}, "ground_state": {"method": "r²SCAN", "program": "dft", "energy_above_hull_meV_per_atom": 45, "magnetic_order": "none"}, "notes_on_the_results": {"notes": ["Every transition is moved up by 0.18 eV, which without the coupling would make the least direct gap 0.89 eV, as in HSE06. The coupling narrows r²SCAN's least direct gap by 0.10 eV, to 0.61 eV, which the shift makes 0.79 eV. It narrows r²SCAN's band gap by 0.01 eV, and the same change turns the 0.49 eV in HSE06 into 0.48 eV.", "Some polarisation reaches 1 per μm at 0.79 eV, and at 1.49 eV all of them do, a spread of 0.70 eV. The first polarisation lies along b and the last at 11° from a, 90° apart. In between, the strongest absorption falls back to 1.4 per μm, at 0.88 eV.", "Up to 8 eV, the mean ε₂, smoothed, has peaks of 5.0 at 1.7 eV, 8.8 at 3.4 eV, 8.8 at 3.9 eV and 7.9 at 4.8 eV.", "Light of 589 nm lies above the direct gap, so the index there is the real part of a complex one, which we haven't tested and which can change fast with the wavelength. The mean index rises by 0.5099 from 656 to 486 nm, for an Abbe number of 4.0, which doesn't count, since the crystal absorbs at or near those wavelengths.", "Sunlight (AM1.5G) offers 66.8 mA/cm² above the band gap of 0.48 eV, of which a film 500 nm thick on a mirror, with no reflection at its front, absorbs 51.1 by direct transitions. With only the radiative loss of a perfect absorber with that gap, a film's efficiency would be 10.1%.", "Without the coupling, by the same functional and shift, absorption would reach 1 per μm at 1.04 eV, which is 0.55 eV above its band gap of 0.49 eV; the spread between polarisations would be 0.99 eV; at 589 nm the absorption would be 11 per μm and the index 3.02; a film's efficiency would be 10.0%.", "The onsets share the error of HSE06's gap. In our tests on 27 semiconductors to which it gave under 1 eV, HSE06 missed the measured gap by 0.2 eV on average.", "The remaining notes are on the crystal's structure and ground state.", "In r²SCAN, a gap as narrow as this crystal's is often half the real one, or less."]}, "run_times": {"this_property": ["r²SCAN single point (14 atoms, 36 k-points): 11 s on 4 vCPUs (AMD EPYC).", "HSE06 single point with band energies, 2 runs (14 atoms, 100 k-points): 65 s (bands at 5 k-points) and 84 s (bands at 6 k-points) on 16 vCPUs (AMD EPYC).", "r²SCAN+SOC single point with band energies (14 atoms, 80 k-points, with a search for the band edges over many further k-points): 52 s on 16 vCPUs (AMD EPYC).", "r²SCAN+SOC ground state and band symmetries (14 atoms, 8×8×8 k-mesh): 8.6 min on 16 vCPUs (AMD EPYC).", "r²SCAN+SOC single point with independent-particle optics (14 atoms, 135 k-points, 1,080-point k-mesh for the optics, 160 empty bands): 36 min on 32 vCPUs (AMD EPYC).", "r²SCAN single point with independent-particle optics (14 atoms, 135 k-points, 1,080-point k-mesh for the optics, 80 empty bands): 2.6 min on 16 vCPUs (AMD EPYC).", "r²SCAN single point with independent-particle optics (14 atoms, 135 k-points, 80 empty bands): 35 min on 4 vCPUs (AMD EPYC).", "Together these used 26 vCPU-hours."]}}